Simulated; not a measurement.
{"formula": "CuZn8", "space_group": "I4/mmm", "property": "relaxed structure and formation energy", "method": {"name": "r²SCAN", "program": "dft", "known_error": "On alloys and other crystals with few anions or none in our tests, it missed measured formation enthalpies by 0.05 eV per atom and volumes by 1.5% on average. Its competing phases and elements may have used any of our builds. Put on one zero, their energies agreed within 0.13 meV per atom in nine of ten, but about one magnetic run in fifty ended in another state."}, "notes": ["A learned potential took the relaxation's first steps, and DFT finished it. No distortion of lower symmetry was looked for, except any that an order of spins or orbitals brings, so the crystal may be unstable against one.", "The hull is built from a list of measured and predicted phases of these elements, in the same method. Most of those were relaxed by a learned potential and then loosely by DFT, which in a few left the potential's cell as it was.", "In our tests the cohesive energies of 22 transition metals missed by 0.4 eV per atom on average, and a compound carries its elements' errors in proportion.", "The states at the Fermi level are averaged over about 0.1 eV.", "A label such as Zn1 counts that element's sites, in the structure's order.", "The formation energy is relative to fcc Cu and hcp Zn.", "Our list of phases has no other structure of this formula, so none was compared."], "caution": "Some of these results are doubtful; see the notes after them.", "structure": {"cell": {"a": 8.086, "c": 3.793}, "sites": [["Cu", "2a", 0, 0, 0], ["Zn", "8h", 0.3361, 0.3361, 0], ["Zn", "8i", 0.3304, 0, 0]], "relaxed_in": "r²SCAN", "before_relaxation": {"source": "a calculated one from the Alexandria database", "space_group": "I4/mmm", "cell": {"a": 8.146, "c": 3.97}, "sites": [["Cu", "2a", 0, 0, 0], ["Zn", "8h", 0.3365, 0.3365, 0], ["Zn", "8i", 0.3297, 0, 0]]}}, "values": {"formation_energy_eV_per_atom": 0.009, "energy_above_hull_meV_per_atom": 52, "cohesive_energy_eV_per_atom": 1.73, "band_gap_eV": 0.0, "states_at_fermi_level_per_eV_per_atom": 0.29, "unenhanced_sommerfeld_coefficient_mJ_per_K2_per_mol_of_atoms": 0.69, "density_g_per_cm3": 7.86, "volume_Å3_per_atom": 13.78, "magnetic_order": "none", "dimensions_of_bonding": 3, "is_polar": false, "nearest_neighbours_Å": {"Zn–Zn": 2.65, "Cu–Zn": 2.67}, "neighbours": {"Cu": "12 Zn at 2.67 Å [cuboctahedron]", "Zn1": "10 Zn at 2.65 to 2.73 Å and 2 Cu at 2.67 Å [cuboctahedron]", "Zn2": "1 Cu at 2.67 Å and 11 Zn at 2.68 to 2.74 Å [cuboctahedron]"}, "shortest_distances_of_other_pairs_Å": {"Cu–Cu": 3.79}, "lowest_mixture_of_other_formulas": [{"formula": "CuZn7", "space_group": "P-6m2", "share_of_atoms": 0.889, "formation_energy_eV_per_atom": -0.048, "structure_is_from": "Alexandria"}, {"formula": "Zn", "share_of_atoms": 0.111}], "energy_above_that_mixture_meV_per_atom": 52}, "notes_on_the_results": {"notes": ["In a separate calculation of its elastic constants at 0 K, a strain lowered the structure's energy, so it came out mechanically unstable. These values are for it undistorted.", "The relaxed crystal is itself among the listed phases, one from Alexandria.", "No lower state came from starting with parallel spins."]}, "run_times": {"relaxation_and_ground_state": ["The learned potential PET-MAD, first guess at the structure, which DFT may not use (9 atoms): 12 s on 4 vCPUs (AMD EPYC).", "r²SCAN single point, 5 runs (9 atoms): from 5 s (320 k-points, spin-polarised, light settings) to 15 s (648 k-points) on 4 vCPUs (AMD EPYC), summing to 48 s.", "r²SCAN relaxation (9 atoms, 320 k-points, 5 steps): 16 s on 4 vCPUs (AMD EPYC).", "r²SCAN single point with band energies (9 atoms, 375 k-points, bands at 159 k-points): 25 s on 4 vCPUs (AMD EPYC).", "Together these used 6.7 vCPU-minutes."]}}